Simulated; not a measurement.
{"formula": "MgTi3S6", "space_group": "P-3m1", "property": "optical response and colour of a metal", "method": {"name": "r²SCAN+rVV10", "program": "dft", "known_error": "In our tests on 21 metals, its reflectance near 633 nm missed the measured one by 4 percentage points in the median, but by 19 to 28 in copper, TiN and AuAl₂, and in an earlier test by 38 in VN."}, "notes": ["The spectrum is that of independent particles, without local fields or spin–orbit coupling. The free electrons' damping isn't calculated, but taken as 0.1 eV. The transitions between bands are smeared by 0.1 eV, and their lifetimes, which would smooth peaks and dips, are left out.", "A reflectance is a flat surface's at normal incidence, and the colour is that of its mirror reflection in daylight. They and ε are means over polarisations. The film is free-standing and has that mean ε, and the sunlight is AM1.5G. The sphere is far smaller than the wavelength, and a value for a range is a mean over photon energy. The dip is the lowest clear local minimum from 390 to 750 nm, and its place is only rough.", "These are the figures of the magnetic order that is given, and can change much with that order. The plasma energy and colour can be far off if the moments are false. Local fields would change ε most for light polarised perpendicular to its layers.", "The remaining notes are on the crystal's structure and ground state.", "Without a U, r²SCAN+rVV10 can turn an insulating sulfide or selenide with moments into a metal, as r²SCAN did GaV₄S₈ in our tests, though most such metals had no gap in HSE06 either.", "r²SCAN+rVV10 can give a metal moments that are too large, or that the real one lacks, and can choose the wrong order."], "caution": "Some of these results are doubtful; see the notes after them.", "values": {"unscreened_plasma_energy_of_free_electrons_eV": null, "polarisation_of_plasmon_and_onset": "none, as they are those of the mean ε", "lowest_plasmon_eV": null, "interband_onset_eV": null, "reflectance_percent": {"450 nm": 29, "550 nm": 29, "633 nm": 30, "650 nm": 29}, "permittivity_at_633_nm": {"ε1": 9.8, "ε2": 5.1}, "dip_in_reflectance": {"wavelength_nm": 520, "reflectance_percent": 27}, "interband_ε2": {"0.5 eV": 14, "0.75 eV": 10, "1 eV": 6.5, "1.25 eV": 4.4, "1.5 eV": 3.7, "2 eV": 5.8, "3 eV": 7.4, "5 eV": 8.6}, "colour_CIELAB": {"L*": 62, "a*": 4, "b*": 1, "C*": 4}, "sunlight_absorbed_by_an_opaque_piece_percent": 70, "daylight_through_a_10_nm_film_percent": 51, "width_of_hyperbolic_range_eV": 0.0, "absorption_of_a_small_sphere_in_water_um2_per_um3": {"400 to 700 nm": 8.2, "700 to 1350 nm": 5.4}, "mean_interband_ε2_from_800_to_2500_nm": 7.5}, "structure": {"cell": {"a": 3.482, "c": 17.579}, "sites": [["Mg", "1a", 0, 0, 0], ["Ti", "1b", 0, 0, 0.5], ["Ti", "2c", 0, 0, 0.182], ["S", "2d", "1/3", "2/3", 0.0886], ["S", "2d", "1/3", "2/3", 0.4215], ["S", "2d", "1/3", "2/3", 0.7454]], "relaxed_in": "r²SCAN+rVV10", "starting_structure": "a calculated one from the Materials Project"}, "ground_state": {"method": "r²SCAN+rVV10", "program": "dft", "energy_above_hull_meV_per_atom": 99, "magnetic_order": "ferromagnetic", "kind_of_order_is_decided_in_this_method": false}, "notes_on_the_results": {"notes": ["In this method it is a semimetal, whose few free carriers depend on how the Fermi level is smeared. Their plasma energy comes out about 1.4 eV (1.7 across c and 0.1 along c), which is too rough to count as a value, and the plasmon gets none either.", "Up to 8 eV, the mean ε₂ of the transitions between bands has local peaks of 7.7 at 2.2 eV, 10 at 3.2 eV and 9.6 at 5.2 eV. It is already over 1 at 0.3 eV, the lowest energy that is looked at, so no onset is given.", "At 633 nm, depending on the polarisation, it reflects 33% across c and 24% along c, a contrast of 9 points.", "Between 0.5 and 5 eV, a small sphere of it in water absorbs with its most prominent peak at 2.24 eV, where its cross-section for each volume is 11 μm² per μm³ and ε is 6.1 + 7.7i for the polarisation that absorbs most. By 5 eV that cross-section has risen further, to 38. The sphere's plasmon needs ε₁ near −3.5 and a small ε₂.", "From 5.26 eV to 5.67 eV, ε₁ is negative for one polarisation and positive for another, and that is the widest of several such stretches. But to count as hyperbolic it has to be larger in size than ε₂ in both, and no such range is 0.05 eV wide. Within that stretch it comes nearest at 5.55 eV, where ε is −1.0 + 6.9i across c and 1.6 + 11i along c.", "The remaining notes are on the crystal's structure and ground state.", "The crystal's relaxation began in space group P3m1 with 10 atoms in the primitive cell, and ended within 0.03 Å of the higher symmetry of space group P-3m1.", "Learned potentials relaxed some other structures of this formula and put them higher, and DFT didn't calculate them, so one may still be lower.", "The magnetic order is undecided, since the lowest states are too close to rank with confidence."]}, "run_times": {"this_property": ["r²SCAN+rVV10 single point with independent-particle optics (10 atoms, 768 k-points, 114 bands, k·p interpolation between the k-points, spin-polarised): 54 s on 16 vCPUs (Intel Xeon)."]}}